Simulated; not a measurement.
{"formula": "CuMnF6", "space_group": "P-1", "property": "Bader charges", "method": {"name": "r²SCAN+U (U = 3 eV on Cu and 1.7 eV on Mn), with Bader's analysis of the density", "program": "our DFT code", "known_error": "In our tests on over 100 crystals, our DFT code's and VASP's mean charges of an element differed by 0.01 e in the median, and by about 0.3 e at most, in perchlorates, where our DFT code's match a calculation with all the electrons."}, "notes": ["A Bader charge is not an oxidation state: in a salt it's usually smaller, and in an alloy it also counts how the atoms share the space.", "Our own script averages the atoms' charges, and gives any maximum of the density on a bond between two like atoms of a non-metal or metalloid to those atoms.", "The remaining notes are on the crystal's structure and ground state.", "In our tests on five chlorides and bromides, the gap in r²SCAN with a U was up to 1.5 eV too narrow. We have tested no fluoride, whose gap may be several eV too narrow.", "r²SCAN+U can choose the wrong magnetic order, or give one to a crystal that really has none.", "Where Cu is beyond divalent, the gap and the moments can be false: r²SCAN with a U gave both to LaCuO₃, whose films are paramagnetic metals (Wang et al., arXiv:2504.07369, 2025).", "With a U, an order of the d orbitals can distort a crystal far more than it really does."], "caution": "The crystal's structure or ground state is in some doubt; see the notes after the results.", "structure": {"cell": {"a": 4.865, "b": 4.902, "c": 5.193, "alpha": 91.98, "beta": 116.09, "gamma": 119.06}, "sites": [["Cu", "1a", 0, 0, 0], ["Mn", "1g", 0, 0.5, 0.5], ["F", "2i", 0.1294, 0.8732, 0.7444], ["F", "2i", 0.1354, 0.7313, 0.2671], ["F", "2i", 0.4622, 0.6007, 0.7344]], "relaxed_in": "r²SCAN+U (U = 3 eV on Cu and 1.7 eV on Mn)", "starting_structure": "a calculated one from the Alexandria database"}, "values": {"mean_charges_e": {"Cu": 1.54, "Mn": 2.29, "F": -0.64}, "mean_basin_volumes_Å3": {"Cu": 8.6, "Mn": 6.2, "F": 12.9}}, "ground_state": {"method": "r²SCAN+U", "program": "our DFT code", "energy_above_hull_meV_per_atom": 0, "magnetic_order": "antiferromagnetic"}, "notes_on_the_results": {"notes": ["The remaining notes are on the crystal's structure and ground state.", "The crystal's relaxation began in space group R-3 with 8 atoms in the primitive cell, and didn't keep that symmetry.", "In rougher runs, whose k-points may differ, another magnetic order has nearly the lowest one's energy, and a gap in r²SCAN+U that is about 0.4 eV narrower."]}, "run_times": {"this_property": ["Our DFT code, r²SCAN+U single point with Bader charges (16 atoms, 224 k-points, spin-polarised): 35 s on 16 vCPUs (AMD EPYC)."]}}